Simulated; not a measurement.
{"formula": "Dy2O2(CN2)", "space_group": "P-3m1", "property": "lattice thermal conductivity", "of": {"temperature_K": 300}, "method": {"name": "the phonons' Boltzmann equation with three-phonon, four-phonon and isotope scattering, and wave-like tunnelling between branches, on forces from r²SCAN", "program": "Our DFT code, phono3py 4.13 and FourPhonon 1.3, with our own scripts for the force constants", "known_error": "In our test of r²SCAN near 300 K on 44 crystals that are bonded in three dimensions, it lay typically 13% above single crystals' measured values and 50% above polycrystals', and one in ten was off by a factor of 2."}, "notes": ["The crystal is taken as perfectly ordered, and any mixing of its elements on one kind of site, as in a solid solution, would usually lower the conductivity, and greatly if their masses differ widely.", "The conductivity is a mean over directions, for the perfect lattice as it is at 0 K, whether or not that survives to this temperature.", "The force constants were fitted to the forces in 114 randomly displaced supercells, with Born charges found by perturbation theory in our DFT code with r²SCAN.", "The strongest bonds set the cubic forces' share, which says little of a loosely held atom.", "The carriers' medians are weighted by the heat that each mode carries, and that of the free path needn't be the product of the other two. These medians follow whichever modes still carry the heat, so more scattering can raise them.", "Branches are counted from the lowest at each wavevector.", "The phonons' mesh has 1,575 wavevectors, and a listed mode's share of the heat is that of all its equivalent wavevectors together. The modes nearest Γ also stand for the longer waves that the mesh misses, so their shares, and those of the lowest frequencies, depend on the mesh.", "Tunnelling between branches is in the conductivity, and is left out of the shares of the heat and of the medians.", "The 4f levels of Dy, which scatter phonons and hold heat in a real crystal, are left out.", "Wavevectors q are in the reciprocal axes of the conventional cell.", "Our tests of these vibrations against measurement had no crystal with a partly filled 4f shell in the core.", "The remaining notes are on the crystal's structure and ground state.", "Dy is calculated as trivalent, with its 4f electrons held in the core, so their moment and levels are left out. Its PAW file is pslibrary's, regenerated with an added f projector that was set by agreement with VASP.", "The gap in r²SCAN is usually too narrow, but the 4f levels that are left out, above all Pr's and Tb's, can really lie inside a wide gap, and make the real one narrower still."], "structure": {"cell": {"a": 3.705, "c": 8.156}, "sites": [["Dy", "2d", "1/3", "2/3", 0.3229], ["C", "1a", 0, 0, 0], ["O", "2d", "1/3", "2/3", 0.6026], ["N", "2c", 0, 0, 0.1504]], "relaxed_in": "r²SCAN", "starting_structure": "a calculated one from the Materials Project"}, "values": {"conductivity_W_per_m_K": 9.2, "conductivity_by_axis_W_per_m_K": {"a": 11, "b": 11, "c": 6.1}, "isotopically_pure_conductivity_W_per_m_K": 9.2, "conductivity_in_100_nm_grains_W_per_m_K": 6.4, "conductivity_by_axis_within_one_100_nm_grain_W_per_m_K": {"a": 7.7, "b": 7.7, "c": 3.9}, "frequency_below_which_heat_is_carried_in_100_nm_grains_cm-1": {"50%": 92, "90%": 183}, "percent_of_heat_by_the_lowest_three_branches_in_100_nm_grains": 68, "lattice_thermal_diffusivity_mm2_per_s": 4.2, "isochoric_heat_capacity_MJ_per_m3_K": 2.17, "heat_carriers": {"median_free_path_nm": 30, "median_speed_km_per_s": 2.7, "median_lifetime_ps": 11, "percent_of_heat_capacity_that_carries_half_the_heat": 2.8}, "frequency_below_which_heat_is_carried_cm-1": {"50%": 74, "90%": 165}, "percent_of_heat_by_frequency_cm-1": {"0 to 25": 7, "25 to 50": 23, "50 to 75": 21, "75 to 100": 17, "100 to 125": 12, "125 to 150": 7, "150 to 175": 5, "175 to 200": 2, "200 to 225": 1, "225 to 250": 1, "over 250": 4}, "percent_of_heat_by_branch": {"1": 22, "2": 28, "3": 26, "4": 7, "5": 7, "6": 4, "7 to 21": 6}, "modes_that_carry_the_most_heat": [{"branch": 3, "at": "q = (1/15, 0, 0)", "equivalent_wavevectors": 6, "frequency_cm-1": 38, "speed_km_per_s": 5.4, "lifetime_ps": 47, "percent_of_heat": 4.7}, {"branch": 1, "at": "q = (1/15, 0, 0)", "equivalent_wavevectors": 6, "frequency_cm-1": 10, "speed_km_per_s": 2.1, "lifetime_ps": 190, "percent_of_heat": 2.9}, {"branch": 2, "at": "q = (0, 1/15, 1/7)", "equivalent_wavevectors": 6, "frequency_cm-1": 28, "speed_km_per_s": 3.2, "lifetime_ps": 74, "percent_of_heat": 2.1}, {"branch": 3, "at": "q = (1/15, 0, 1/7)", "equivalent_wavevectors": 6, "frequency_cm-1": 44, "speed_km_per_s": 4.6, "lifetime_ps": 29, "percent_of_heat": 1.9}, {"branch": 3, "at": "q = (0, 1/15, 1/7)", "equivalent_wavevectors": 6, "frequency_cm-1": 44, "speed_km_per_s": 4.5, "lifetime_ps": 31, "percent_of_heat": 1.8}, {"branch": 2, "at": "q = (1/15, 0, 1/7)", "equivalent_wavevectors": 6, "frequency_cm-1": 29, "speed_km_per_s": 3.2, "lifetime_ps": 60, "percent_of_heat": 1.8}, {"branch": 3, "at": "q = (1/15, 1/15, 1/7)", "equivalent_wavevectors": 12, "frequency_cm-1": 66, "speed_km_per_s": 4.7, "lifetime_ps": 15, "percent_of_heat": 1.6}, {"branch": 2, "at": "q = (1/15, 1/15, 1/7)", "equivalent_wavevectors": 12, "frequency_cm-1": 35, "speed_km_per_s": 3.3, "lifetime_ps": 25, "percent_of_heat": 1.3}], "heat_capacity_weighted_anharmonic_linewidth_percent_of_frequency": 1.8, "cubic_forces_at_classical_thermal_displacements_percent_of_harmonic": 16, "four_phonon_percent_of_heat_carrying_phonons_scattering": 13, "tunnelling_percent_of_conductivity": 2}, "ground_state": {"method": "r²SCAN", "program": "our DFT code", "energy_above_hull_meV_per_atom": 0, "magnetic_order_without_4f_moments": "none"}, "notes_on_the_results": {"notes": ["The conductivity would be 21% higher without four-phonon scattering, and 2% lower in the relaxation-time approximation.", "Our own correction for the longest sound waves, which phono3py's mesh samples poorly, gives 8% of the conductivity.", "The grains' walls are taken to scatter every phonon. The conductivity in grains includes 0.23 W/(m K) of tunnelling, which was calculated again with the walls' scattering added to the modes' widths. The values by axis within one grain include tunnelling.", "By the fitted force constants, the lowest optical mode at Γ is 97 cm⁻¹, moving the atoms mostly perpendicular to c, with 91% of its kinetic energy on Dy; and the lowest mode of the waves that double the cell, at A, is 17 cm⁻¹, moving the atoms mostly perpendicular to c, with 84% of its kinetic energy on Dy. Under 40 cm⁻¹ the fit can be off by tens of cm⁻¹, and can hide a weak instability. A mode can be low because its atoms are heavy, so these shares needn't show which atom is held most loosely.", "A separate calculation of its harmonic spectrum, by frozen waves, found no imaginary mode at its own wavevectors."]}, "run_times": {"this_property": ["Drawing of randomly displaced supercells: 1 s on 4 vCPUs (AMD EPYC).", "Our DFT code, r²SCAN single point, 118 runs: from 4 s (21 atoms, 2×2×2 k-mesh) to 19 s (35 atoms, 16 k-points) on 4 vCPUs (AMD EPYC), summing to 21 min.", "Our DFT code, r²SCAN DFPT permittivity and Born charges with their ground state (7 atoms, 108 k-points, 144-point k-mesh for the field's response in a reduced basis, 400-point k-mesh for the sum of the electric susceptibility): 79 s on 4 vCPUs (AMD EPYC).", "phono3py and FourPhonon, phonon Boltzmann transport with three-phonon scattering and randomly sampled four-phonon processes, after a fit of force constants to given forces (7 atoms, 1,575 three-phonon q-points): 4.5 min on 16 vCPUs (AMD EPYC).", "Together these used 2.7 vCPU-hours."]}}